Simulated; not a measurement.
{"formula": "Cs2PbNp2Se6", "space_group": "C2/m", "property": "a calculation that gave no result", "of": {"calculation": "the spins' linear response", "settings": {"transition": "Néel", "functional": "r2SCAN"}}, "method": {"name": "the spins' linear response, for the crystal as relaxed in r²SCAN+rVV10", "program": "dft"}, "notes": ["The remaining notes are on the crystal's structure and ground state.", "A partly filled 5f shell has several states in r²SCAN, and a calculation can end in one that is up to 0.1 eV per atom above the lowest, with another gap and another ranking of the magnetic orders.", "The ground state's moments on neptunium are the spins alone, without the orbital moments that spin–orbit coupling brings. The real moments on neptunium, and their order, may be quite different, or they may vanish.", "r²SCAN puts the filled 5f levels of neptunium too high and the empty ones too low, so the real gap may be much wider than r²SCAN's. The ground state leaves out spin–orbit coupling, which may narrow or close its gap.", "r²SCAN+rVV10 can choose the wrong magnetic order, or give one to a crystal that really has none."], "structure": {"cell": {"a": 7.349, "b": 12.794, "c": 8.69, "beta": 104.97}, "sites": [["Cs", "4g", 0, 0.1574, 0], ["Pb", "2c", 0, 0, 0.5], ["Np", "4h", 0, 0.334, 0.5], ["Se", "4i", 0.3028, 0, 0.312], ["Se", "8j", 0.2351, 0.1794, 0.6858]], "relaxed_in": "r²SCAN+rVV10", "starting_structure": "a calculated one from the Alexandria database"}, "ground_state": {"method": "r²SCAN+rVV10", "program": "dft", "energy_above_hull_meV_per_atom": 0, "magnetic_order": "antiferromagnetic"}, "notes_on_the_results": {"notes": ["The calculation in r²SCAN gave no ordering temperature. Its cell's response is too large for what a run is given here, even on a coarser k-mesh, so there are no values."]}, "run_times": {"this_calculation": ["r²SCAN single point (44 atoms, 12 k-points, spin-polarised, light settings): 7.2 min on 32 vCPUs (AMD EPYC).", "r²SCAN single point with exchange couplings, out of memory (44 atoms, 24 k-points, spin-polarised): 15 s on 16 vCPUs (Intel Xeon).", "r²SCAN single point with exchange couplings, out of memory, 2 runs (44 atoms, spin-polarised): 3 s (12 k-points) and 4 s (8 k-points) on 32 vCPUs (AMD EPYC).", "Together these used 4.0 vCPU-hours."]}}